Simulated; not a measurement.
{"formula": "La2NiPt4Si3", "space_group": "P-4m2", "property": "orbital make-up of the electronic states", "method": {"name": "r²SCAN, with Löwdin's projections of the states", "program": "our DFT code", "known_error": "In our tests on 61 crystals, our DFT code and VASP agreed within 0.05 eV on a centre and 1 point on a share nine times in ten, but another choice of orbitals often changes a share by 10 to 60% of itself, and typically moves a centre by 0.1 eV, or by 0.3 for an early metal's d and 0.7 for a metal's p."}, "notes": ["Our DFT code projects the states on free atoms' orbitals, made orthogonal by Löwdin's method, and our own script averages over energy, so counts and shares are approximate.", "A shell's centre is the mean energy of the middle 80% of its filled states, over all its element's atoms, and its marks are the means around their 10% and 90% points. Its count includes its share of the bonds, so a formally empty shell has one too.", "Energies are from the Fermi level, and states are counted down to −12 eV, or −17 for La 5d and Si 3p. A shell may have gaps between its marks, so its centre is a mean and needn't be a level. Weight in a distant band can pull a mark far out, and the centre too.", "Densities of states are of both spins, and are converged to about 5%, except beside narrow peaks and in dips. Those at the Fermi level are averaged over about 0.1 eV, so beside a steep edge they take in its tail.", "The rest of the states lies in shells that aren't named, such as most elements' outer s, or in no orbital, as between the atoms. Most metals' empty p shells aren't projected on, so their neighbours' counts and shares take in part of that weight.", "The d shell of La is wide enough to take in part of the neighbours' states, so its weight in the filled states and at the Fermi level can be too high.", "The f shell of La is empty in the free atom, so its count is mixed in from other states, and its weight in the filled states and at the Fermi level depends much on the projection.", "These states are calculated without spin–orbit coupling, which would split Pt 5d."], "caution": "The crystal's structure or ground state is in some doubt; see the notes after the results.", "values": {"filled_shells": {"La 5d": {"electrons_per_atom": 2.2, "centre_eV": -2.94, "lower_mark_eV": -7.7, "upper_mark_eV": -0.3}, "La 4f": {"electrons_per_atom": 0.2, "centre_eV": -2.28, "lower_mark_eV": -5.4, "upper_mark_eV": -0.2}, "Ni 3d": {"electrons_per_atom": 8.9, "centre_eV": -1.38, "lower_mark_eV": -3.7, "upper_mark_eV": -0.3}, "Pt 5d": {"electrons_per_atom": 8.9, "centre_eV": -4.06, "lower_mark_eV": -5.8, "upper_mark_eV": -1.9}, "Si 3p": {"electrons_per_atom": 2.9, "centre_eV": -3.93, "lower_mark_eV": -6.7, "upper_mark_eV": -0.6}}, "states_at_the_fermi_level_per_eV_per_atom": 0.69, "mean_states_per_eV_per_atom_in_ranges_from_the_fermi_level": {"−1.5 to 0 eV": 0.89, "−0.3 to 0 eV": 0.86, "0 to 0.3 eV": 0.54, "0 to 1.5 eV": 0.45}, "shares_at_the_fermi_level_percent": {"Ni 3d": 25, "Pt 5d": 22, "Si 3p": 20, "La 5d": 19, "La 4f": 2, "the rest": 11}, "states_at_the_fermi_level_per_eV_per_atom_of_its_element": {"La 5d": 0.66, "La 4f": 0.08, "Ni 3d": 1.7, "Pt 5d": 0.38, "Si 3p": 0.47}}, "structure": {"cell": {"a": 4.279, "c": 9.913}, "sites": [["La", "2g", 0, 0.5, 0.2382], ["Ni", "1a", 0, 0, 0], ["Pt", "1c", 0.5, 0.5, 0.5], ["Pt", "1d", 0, 0, 0.5], ["Pt", "2g", 0, 0.5, 0.8705], ["Si", "1b", 0.5, 0.5, 0], ["Si", "2g", 0, 0.5, 0.6284]], "relaxed_in": "r²SCAN", "starting_structure": "a calculated one from the Alexandria database"}, "ground_state": {"method": "r²SCAN", "program": "our DFT code", "energy_above_hull_meV_per_atom": 63, "magnetic_order": "ferromagnetic", "kind_of_order_is_decided_in_this_method": false}, "notes_on_the_results": {"notes": ["Within 1.5 eV of the Fermi level the density of states, per eV and atom and averaged over about 0.1 eV, is highest (1.11) at −1.25 eV. It stays above half of that from −1.88 to +0.13 eV, which reaches beyond those 1.5 eV. Within 1.5 eV of the Fermi level it is lowest (0.35) at +0.95 eV.", "The remaining notes are on the crystal's structure and ground state.", "The magnetic order is undecided, since the lowest states are too close to rank with confidence. DFT often gives a metal weak moments that the real one lacks, so this one's may not be real."]}, "run_times": {"this_property": ["Our DFT code, r²SCAN single point with density of states (10 atoms, 256 k-points, 1,575-point k-mesh for the density of states, spin-polarised): 70 s on 16 vCPUs (AMD EPYC)."]}}